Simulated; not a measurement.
{"fragment": "H2", "formula": "H2", "covered_by": "F*, 18 in the cell, or 11.4 a nm²", "face": "PtSi(011)", "about": "Part of a network of reactions for the thermal atomic layer deposition of PtSi on itself. The slab was cut from the crystal at rev-vdW-DF2's lattice (a = 5.657, b = 3.626, c = 5.967 Å), and is 8.2 Å thick, with its lowest 50% of atoms held and Si outermost. In rev-vdW-DF2 it had the lowest surface energy of 37 endings of 9 low-index faces that aren't polar, each in its smallest cell, at chemical potentials midway between those of the film's equilibria with its two neighbouring solids. In rev-vdW-DF2's tests of this slab with Cl, CO and an adatom, a finer k-mesh than the energies' moved an energy of adsorption by up to 0.02 eV (1.4%), and more held layers by 0.11 eV (9.7%), where the percentages are of those energies' mean size.", "method": "Plane-wave PAW DFT in our DFT code. rev-vdW-DF2 made the structures and vibrations, from starts that learned potentials proposed, and r²SCAN+rVV10, optB88-vdW and RPBE are single points on those structures. optB88-vdW is close kin to rev-vdW-DF2, so their agreement shows little. RPBE has no dispersion, so it binds large fragments too weakly, to the slab and to each other. A star marks what is adsorbed. Energies are electronic, with no zero-point energy unless they say so. PET-MAD ran with D3 dispersion. The slab is Pt48Si48, with its lowest 48 atoms held, in a cell of 1.58 nm² by 27.5 Å, with a dipole correction. Its k-mesh is 2×2 shifted for structures and 2×2 shifted for energies, which are extrapolated from a Gaussian smearing of 0.2 eV. Each energy had a search for lower electronic states. rev-vdW-DF2's also tested for a magnet, and the other methods have spin only where it found one. In a bond or a structure the slab's atoms are marked (s) and the layer's (l), and z is from the slab's highest atom under the layer alone. Atoms count as bonded within 1.22 times the sum of their covalent radii plus 0.1 Å, and hollows of different stacking aren't told apart. Wavenumbers are with the slab held still, so by the reduced mass the stretch of a bond to one of its atoms is too low, by up to about half where that atom is much the lighter. The layer is held still too, so the stretch of a heavy atom's bond to one of its light atoms can be several times too low. The layer's copies are spectators, and whatever the equation names is added to them. Every structure has that same count, which stay whole on the slab but are arranged anew, and its energy is taken against the layer alone, as its own search arranged it, which needn't be the lowest way. What is added can squeeze the spectators into the rest of a small cell, which can cost more than on a wide face at this coverage. Only a metal atom that is added, bare or in a complex, may bond to spectators, and not if one of its ligands is their like. Any other bond to one counts as another species, and so as another step. Whether such a layer would form, or last at a process's temperature, isn't tested here.", "the_layer_alone_in_rev-vdW-DF2": {"copies_by_their_bonds": {"F to 1 Si": 16, "F to 2 Pt": 2}, "it_rebuilds_the_face": "It moves atoms of the slab by up to about 1.6 Å."}, "known_errors": ["Against 9 binding energies of H, O and small molecules on Ru, Rh and Ir, derived from measurements, the mean absolute error was 0.33 eV (29% of the mean size) in rev-vdW-DF2, 0.49 (43%) in r²SCAN+rVV10, 0.33 (29%) in optB88-vdW and 0.29 (25%) in RPBE. In rev-vdW-DF2, all of them were too strong. RPBE's error is mostly that of NH₃ and two alkanes, which it binds too weakly or not at all. In rev-vdW-DF2, 7 differences between them of over 0.2 eV (0.61 on average) were 25% off, and 100% had the right sign. So rev-vdW-DF2 missed our pass mark (0.2 eV and 25%, with differences under 50% off and 85% right in sign). Trends between faces are barely tested. No measured case had a halogen, a precursor or a large ligand, or was on Mo or a compound.", "That check is of clean faces. Among spectators only two values were checked, water's binding among O on Ru and CO's barrier to burning among O on Rh (with 0.44 of a layer, against the measured 0.5), and the mean absolute error was 0.18 eV (20% of the mean size) in rev-vdW-DF2, 0.33 (37%) in r²SCAN+rVV10, 0.18 (21%) in optB88-vdW and 0.27 (30%) in RPBE. These are too few for a pass.", "A lower arrangement may exist. A fragment that is no step's reactant has seldom had such a start.", "Of 161 random states and tops on covered faces, a search twice as long from another seed found one lower by over 0.1 eV for 29 (18%), by 1.12 eV at most, and only a higher one for 25. It found one for 1 of the 2 that had none.", "In 14 random cases with no spin in the narrower cells, VASP's r²SCAN+rVV10 gave the saddles' heights over their two ends within 0.008 eV of this program's on average (1.0% of their mean size), and 0.04 eV at worst."], "search": "The learned potential PET-MAD relaxed 112 starts, and then 64 changes to the lowest. The starts brought the free molecule down onto the layer or into a hole in it, or took its poses from the clean face, so a lower form may lie behind a barrier. Some were set aside, as one of the slab's atoms left its site (34 starts); it broke up (1 start); a spectator rose out of contact with the slab (1 start); it left the surface (1 start). Another learned potential relaxed the lowest again. DFT relaxed 6 of the proposed structures. The given state is from one that was taken from the path of a step.", "reaction": "H2(g) → H2*", "its_energy_eV": {"covered": {"rev-vdW-DF2": -0.06, "r²SCAN+rVV10": -0.06, "optB88-vdW": -0.09, "RPBE": 0.01, "range": "0.10 eV, of values near zero (0.03 eV without RPBE)", "signs": "too near zero to tell"}, "clean": {"rev-vdW-DF2": -0.05, "r²SCAN+rVV10": -0.05, "optB88-vdW": -0.07, "RPBE": 0.01}}, "rise_from_the_clean_face_eV": {"rev-vdW-DF2": -0.01, "r²SCAN+rVV10": -0.01, "optB88-vdW": -0.02, "RPBE": 0.0, "range": "0.02 eV, of values near zero (0.01 eV without RPBE)", "signs": "too near zero to tell"}, "in_rev-vdW-DF2": {"bonded": "it lies clear of the slab", "bonded_on_the_clean_face": "no bond to the slab", "bonds_to_the_slab_Å": "none, and the nearest contact is 3.86 Å", "own_bonds_Å": {"H1–H2": 0.75}, "bader_charge_e": 0.01, "bader_charges_e": {"H1": 0.01, "H2": 0.0}, "work_function_eV": {"the_layer_alone": 6.65, "with_it": 6.65}, "wavenumbers_cm-1": "90 124 133 149 190 4291", "to_the_nearest_spectators_Å": ["H1–F(l) 2.82", "H2–F(l) 2.88", "H1–F(l) 2.98"], "structure_Å": "H1 0.00 0.00 2.19; H2 0.51 0.55 2.23; F(l) 0.15 -1.97 0.17; F(l) 2.21 1.20 -0.01; F(l) -2.42 -0.73 0.60"}, "doubts": ["Some of these results are doubtful; see the notes after them."], "notes_on_the_results": {"doubts": ["H2*, with the layer, moves an atom of the slab by about 2.08 Å, so it doesn't simply lie on the face as that was cut.", "In rev-vdW-DF2 2 of 6 starts of H2* didn't stay as they were. The lowest of those moved an atom of the surface by 2.3 Å, 1.21 eV above the given state.", "In rev-vdW-DF2 1 of 5 starts of H2* on the clean face didn't stay as they were. The lowest of those left the surface or changed its bonds, 0.01 eV above the given state.", "The layer itself may not last. In rev-vdW-DF2 a structure of it in which one of the slab's atoms left its site lay 1.32 eV lower, and was set aside."]}, "run_times": ["a search for a fragment's layers with the learned potential PET-MAD (120 atoms): 4,439 s on 16 vCPUs (AMD EPYC).", "anneals by molecular dynamics, and relaxations with a learned potential, and not DFT (114 atoms): 96 s on one shared H100.", "relaxations with a learned potential, and not DFT, 2 runs (114 to 116 atoms): 1 to 2 s each on one shared H100.", "rev-vdW-DF2 relaxation of a slab in our DFT code, 11 runs (114 to 116 atoms): 69 to 911 s each on 16 vCPUs (AMD EPYC, Intel Xeon).", "rev-vdW-DF2 single point on a slab in our DFT code, with a search for lower electronic states, 6 runs (114 to 116 atoms): 65 to 894 s each on 16 vCPUs (AMD EPYC, Intel Xeon).", "a search for a fragment's poses with the learned potential PET-MAD (98 atoms): 103 s on 16 vCPUs (AMD EPYC).", "a search for a fragment's poses among spectators with the learned potential PET-MAD (116 atoms): 1,412 s on 16 vCPUs (Intel Xeon).", "r²SCAN+rVV10 single point on a slab in our DFT code, with a search for lower electronic states, 3 runs (114 to 116 atoms): 266 to 293 s each on 16 vCPUs (AMD EPYC, Intel Xeon).", "optB88-vdW single point on a slab in our DFT code, with a search for lower electronic states, 3 runs (114 to 116 atoms): 77 to 97 s each on 16 vCPUs (Intel Xeon).", "RPBE single point on a slab in our DFT code, with a search for lower electronic states, 3 runs (114 to 116 atoms): 33 to 76 s each on 16 vCPUs (AMD EPYC, Intel Xeon).", "rev-vdW-DF2 force constants of an adsorbate by finite differences in our DFT code (116 atoms): 1,252 s on 16 vCPUs (Intel Xeon)."]}